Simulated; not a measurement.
{"formula": "C12H18N4O2", "space_group": "C2/c", "property": "effective masses", "method": {"name": "r²SCAN+rVV10 without spin–orbit coupling or phonons, as the bare bands' conductivity masses, averaged over each edge's carriers at 300 K", "program": "The DFT code and BoltzTraP2 26.3.1"}, "notes": ["A carrier's mass is the harmonic mean over directions.", "The distance to the next band is the least at one k-point, among the states within 0.1 eV of the edge.", "A density-of-states mass gives the effective density of states at 300 K, and can lie under the conductivity mass where a band isn't parabolic.", "Values are capped at 50 mₑ. A heavier mass is only rough, and the interpolation's noise can make it far too light.", "Coordinates of k are in the reciprocal axes of the conventional cell.", "The remaining notes are on the crystal's structure and ground state.", "In a crystal of molecules, the gap in r²SCAN+rVV10 was typically 35 to 45% narrower than by G₀W₀ in our tests."], "structure": {"cell": {"a": 15.589, "b": 9.235, "c": 9.148, "beta": 118.66}, "sites": [["C", "8f", 0.005, 0.203, 0.3328], ["C", "8f", 0.0329, 0.2175, 0.9657], ["C", "8f", 0.0587, 0.1594, 0.5937], ["C", "8f", 0.1313, 0.4786, 0.2721], ["C", "8f", 0.1555, 0.3264, 0.2394], ["C", "8f", 0.2232, 0.4331, 0.875], ["H", "8f", 0.0773, 0.2404, 0.9075], ["H", "8f", 0.0881, 0.4738, 0.3376], ["H", "8f", 0.0871, 0.4665, 0.6529], ["H", "8f", 0.1084, 0.1201, 0.7172], ["H", "8f", 0.1716, 0.0488, 0.4561], ["H", "8f", 0.1975, 0.2667, 0.3552], ["H", "8f", 0.1988, 0.3328, 0.175], ["H", "8f", 0.2028, 0.3202, 0.8788], ["H", "8f", 0.2312, 0.0656, 0.1864], ["O", "8f", 0.2231, 0.0162, 0.9586], ["N", "8f", 0.0668, 0.2447, 0.1317], ["N", "8f", 0.0819, 0.1517, 0.4675]], "relaxed_in": "r²SCAN+rVV10", "starting_structure": "a measured one from the Crystallography Open Database"}, "values": {"electron_mass_mₑ": 4.1, "electron_masses_by_direction_mₑ": {"at 4° from c": 2.6, "along b": 4.8, "at 4° from the normal to the bc plane": 7.2}, "electron_density_of_states_mass_mₑ": 3.7, "effective_density_of_conduction_states_at_300_K_per_cm3": 1.8e+20, "conduction_bottom_at": "zone-boundary point k = (1, 0, 0)", "distance_to_the_next_conduction_band_eV": 0.1, "hole_mass_mₑ": 9.0, "hole_masses_by_direction_mₑ": {"along c": 3.1, "along b": "over 50", "normal to the bc plane": "over 50"}, "hole_density_of_states_mass_mₑ": 10, "effective_density_of_valence_states_at_300_K_per_cm3": 8.4e+20, "valence_top_at": "zone-boundary point k = (1, 0, 0)", "distance_to_the_next_valence_band_eV": 0.03}, "ground_state": {"method": "r²SCAN+rVV10", "program": "dft", "energy_above_hull_meV_per_atom": 173, "magnetic_order": "none"}, "notes_on_the_results": {"notes": ["Holes, whose edge lies at the zone-boundary point k = (1, 0, 0): 3.08 mₑ along c, 150 along b and 260 normal to the bc plane, with a harmonic mean of 8.95. Their density-of-states mass, with all bands and valleys, is 10.4 mₑ. At the edge's own wavevector, the next band lies 0.17 eV lower. Among the states within 0.1 eV of the edge, that vertical distance falls to about 0.03 eV.", "The remaining notes are on the crystal's structure and ground state.", "Its volume ends 6% smaller than in the measured structure from which it began. The calculation leaves out thermal and zero-point expansion."], "on_the_method": {"known_error": "We have no test on crystals of molecules or on bands as narrow as its electrons' and holes', whose masses depend strongly on the functional, and whose real carriers often hop as small polarons."}}, "run_times": {"this_property": ["r²SCAN+rVV10 single point with band energies, 5 runs (72 atoms, 24 k-points): from 11 s (bands at 24 k-points) to 47 s (bands at 320 k-points) on 16 vCPUs, summing to 2.2 min.", "BoltzTraP2, band interpolation and Boltzmann transport (72 atoms, 4 bands, 230 irreducible k-points): 2 s on 4 vCPUs (AMD EPYC).", "Together these used 36 vCPU-minutes."]}}